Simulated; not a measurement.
{"formula": "CaBi2O4", "space_group": "R-3m", "property": "Bader charges", "method": {"name": "r²SCAN+rVV10, with Bader's analysis of the density", "program": "our DFT code", "known_error": "In our tests on over 100 crystals, our DFT code's and VASP's mean charges of an element differed by 0.01 e in the median, and by about 0.3 e at most, in perchlorates, where our DFT code's match a calculation with all the electrons."}, "notes": ["A Bader charge is not an oxidation state: in a salt it's usually smaller, and in an alloy it also counts how the atoms share the space.", "Our own script averages the atoms' charges, and gives any maximum of the density on a bond between two like atoms of a non-metal or metalloid to those atoms.", "The values leave out spin–orbit coupling.", "The remaining notes are on the crystal's structure and ground state.", "Without spin–orbit coupling, a wide gap in r²SCAN+rVV10 of an oxide of Bi is typically within about 10% of the measured edge of absorption."], "structure": {"cell": {"a": 3.912, "c": 28.759}, "sites": [["Ca", "3a", 0, 0, 0], ["Bi", "6c", 0, 0, 0.2301], ["O", "6c", 0, 0, 0.0994], ["O", "6c", 0, 0, 0.2997]], "relaxed_in": "r²SCAN+rVV10", "starting_structure": "a calculated one from the Alexandria database"}, "values": {"mean_charges_e": {"Ca": 1.65, "Bi": 1.74, "O": -1.28}, "mean_basin_volumes_Å3": {"Ca": 12.3, "Bi": 25.0, "O": 16.2}}, "ground_state": {"method": "r²SCAN+rVV10", "program": "our DFT code", "energy_above_hull_meV_per_atom": 99, "magnetic_order": "none"}, "notes_on_the_results": {"notes": ["The remaining notes are on the crystal's structure and ground state.", "The crystal lies 99 meV per atom above another structure of this formula, one from the Materials Project in space group C2/c."]}, "run_times": {"this_property": ["Our DFT code, r²SCAN+rVV10 single point with Bader charges (7 atoms, 432 k-points): 11 s on 4 vCPUs (AMD EPYC)."]}}